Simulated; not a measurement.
{"formula": "Zn2MnWN4", "space_group": "I-42m", "property": "electronic permittivity and Born charges", "method": {"name": "HSE06 perturbation theory, with the ions held, on the structure from r²SCAN, in its magnetic order and averaged over that order's domains", "program": "dft", "known_error": "In our tests of HSE06 on 15 magnetic insulators, beside four in which it gave no value or didn't finish, the electronic permittivity was typically 6% from the measured one, and no crystal's mean error was much over 10%, except in two compounds of Eu, whose values were 20 and 51% too high."}, "notes": ["The indices and the reflectance, at normal incidence, hold well below the gap and above the vibrations, and the polarisability is by Clausius and Mossotti's relation. A single permittivity is a mean over directions, and the single index and the reflectance follow from the mean electronic permittivity. The principal indices are listed lowest first, and the birefringence is their spread.", "Tensors have x along a and y in the plane of a and b, and a Born tensor is that of the atom at its site's listed position, with a row for each direction of the field.", "The structure's stability wasn't tested in HSE06.", "The values leave out spin–orbit coupling.", "The remaining notes are on the crystal's structure and ground state.", "r²SCAN can choose the wrong magnetic order, or give one to a crystal that really has none."], "caution": "Some of these results are doubtful; see the notes after them.", "values": {"electronic_permittivity": 6.38, "refractive_index": 2.53, "principal_refractive_indices": [2.484, 2.546, 2.546], "birefringence": 0.062, "reflectance_below_the_gap": 0.187, "electronic_polarisability_Å3_per_formula_unit": 15.2, "electronic_permittivity_tensor": [[6.48, 0, 0], [0, 6.48, 0], [0, 0, 6.17]], "born_charges_e": [{"site": "Zn", "mean": 2.23, "tensor": [[1.99, 0.48, 0], [-0.48, 1.99, 0], [0, 0, 2.71]]}, {"site": "Mn", "mean": 2.08, "tensor": [[2.51, 0, 0], [0, 2.51, 0], [0, 0, 1.24]]}, {"site": "W", "mean": 4.26, "tensor": [[4.31, 0, 0], [0, 4.31, 0], [0, 0, 4.14]]}, {"site": "N", "mean": -2.7, "tensor": [[-2.7, -0.91, 0.96], [-0.91, -2.7, 0.96], [0.91, 0.91, -2.7]]}]}, "structure": {"cell": {"a": 4.674, "c": 9.058}, "sites": [["Zn", "4d", 0, 0.5, 0.25], ["Mn", "2a", 0, 0, 0], ["W", "2b", 0, 0, 0.5], ["N", "8i", 0.2313, 0.2313, 0.3803]], "relaxed_in": "r²SCAN", "starting_structure": "a calculated one from the Alexandria database"}, "ground_state": {"method": "r²SCAN", "program": "dft", "energy_above_hull_meV_per_atom": 13, "magnetic_order": "antiferromagnetic"}, "notes_on_the_results": {"notes": ["Where the gap without exact exchange is narrow or closed, as it is here, HSE06's electronic permittivity can be far off.", "The remaining notes are on the crystal's structure and ground state.", "Without a U, the gap in r²SCAN of a compound with moments on an open d shell can be several times too narrow."]}, "run_times": {"this_property": ["HSE06 single point (16 atoms, 36 k-points, spin-polarised): 62 s on 16 vCPUs (Intel Xeon).", "HSE06 DFPT permittivity and Born charges with their ground state (16 atoms, 36 k-points, further k-points of its own for the field's response, spin-polarised): 4.9 min on 32 vCPUs (Intel Xeon).", "Together these used 2.9 vCPU-hours."]}}